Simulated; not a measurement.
{"formula": "C28H20Br2HgN8O2", "space_group": "P-1", "property": "point defect", "of": {"defect": "C vacancy", "site": ["C", "2i", -0.0024, 0.8959, 0.6616]}, "method": {"name": "r²SCAN+rVV10 supercell at one k-point, searched from several starting structures in PBEsol, corrected for its size, and set against HSE06's band edges", "program": "VASP 6.6.1, with our DFT code for the band edges and the permittivity, and pydefect 0.10.1 for the correction"}, "notes": ["Only the nearest neighbours are listed, so longer bonds may be left out.", "The remaining notes are on the crystal's structure and ground state.", "The gap in r²SCAN+rVV10 is typically 20 to 30% too narrow, by our tests."], "caution": "Some of these results are doubtful; see the notes after them.", "structure": {"cell": {"a": 3.8, "b": 12.009, "c": 14.173, "alpha": 99.27, "beta": 90.89, "gamma": 90.61}, "sites": [["Hg", "1a", 0, 0, 0], ["C", "2i", -0.0024, 0.8959, 0.6616], ["C", "2i", 0.0158, 0.5637, 0.8015], ["C", "2i", 0.0369, 0.4776, 0.7216], ["C", "2i", 0.0421, 0.3037, 0.5709], ["C", "2i", 0.0741, 0.0953, 0.2415], ["C", "2i", 0.1016, 0.6321, 0.2733], ["C", "2i", 0.1281, 0.2075, 0.4042], ["C", "2i", 0.1332, 0.458, 0.1156], ["C", "2i", 0.1922, 0.4943, 0.6354], ["C", "2i", 0.1998, 0.4078, 0.5597], ["C", "2i", 0.1856, 0.0793, 0.7841], ["C", "2i", 0.2459, 0.6524, 0.1865], ["C", "2i", 0.2612, 0.5671, 0.1095], ["C", "2i", 0.2711, 0.0676, 0.6877], ["O", "2i", 0.3143, 0.2773, 0.3738], ["N", "2i", 0.0174, 0.2131, 0.4955], ["N", "2i", 0.0203, 0.9971, 0.8191], ["N", "2i", 0.1011, 0.717, 0.3494], ["N", "2i", 0.177, 0.9758, 0.6264], ["H", "2i", 0.1246, 0.8547, 0.4912], ["H", "2i", 0.1226, 0.6467, 0.7965], ["H", "2i", 0.1495, 0.3911, 0.0546], ["H", "2i", 0.2079, 0.1627, 0.2131], ["H", "2i", 0.2536, 0.1546, 0.8344], ["H", "2i", 0.3055, 0.5762, 0.63], ["H", "2i", 0.3144, 0.4175, 0.4924], ["H", "2i", 0.3432, 0.7363, 0.1818], ["H", "2i", 0.3736, 0.5843, 0.0435], ["H", "2i", 0.4214, 0.1331, 0.661], ["Br", "2i", 0.5657, 0.1709, 0.0259]], "relaxed_in": "r²SCAN+rVV10", "starting_structure": "a measured one from the Crystallography Open Database"}, "values": {"stable_charges": null, "transition_levels": null, "formation_energy_with_fermi_level_at_valence_band_top_eV": null, "formation_energy_with_fermi_level_in_mid_gap_eV": null}, "ground_state": {"method": "r²SCAN+rVV10", "program": "our DFT code", "energy_above_hull_meV_per_atom": 231, "magnetic_order": "none"}, "notes_on_the_results": {"notes": ["Charges from +2 to −2 were calculated, in a supercell of 183 atoms whose images lie 11.4 Å apart. There, at one mean-value k-point, away from Γ, VASP relaxed 16 defect structures with PBEsol, and then, with r²SCAN+rVV10, the best at each charge that the defect held. A relaxation stops, often at its first step in the second functional, once it is predicted to gain under 4 meV more in the first or 8 meV in the second, and that gain is counted. One that runs out of steps may have up to 50 meV left. The size correction (after Kumagai and Oba) uses a static permittivity of 3.6 to 5.6 by axis. Of three sites it is on the one that is lowest at a charge of 0, by 0.48 and 2.51 eV in PBEsol. Its other charges were started only there, and on another site its levels may differ. Of the 14 sites that C has, only three were calculated.", "The band edges are HSE06's, by our DFT code, 2.5 eV apart. Aligned by the mean electrostatic potential, HSE06's valence-band top lies 0.26 eV below r²SCAN+rVV10's, and its conduction-band bottom 0.41 eV above r²SCAN+rVV10's, whose gap is 1.83 eV with the supercell's settings. These values leave out spin–orbit coupling, which hardly changes the ground state's gap. Unless it is said below, a deep level stays put while those edges move, so its depth changes by that edge's shift.", "The defect's levels aren't settled, since at a charge of +2 and −2 a run didn't finish or didn't settle.", "The study goes on without counting those runs of the defect, so none of the numbers below is settled. That leaves no calculated state at a charge of +2 and −2, though one there may be stable. It may lie far lower, so any formation energy below may be far too high, and any charge beyond those that were calculated is a guess. The states that are counted give no level in the gap.", "At a charge of 0, one H atom nearby moves 1.8 Å towards the site, and then has 1 C at 1.08 Å, while one other H atom moves 1.0 Å, and 3 atoms have between them formed 2 C–N bonds of 1.37 to 1.43 Å.", "Formation energy, not settled: −0.44 eV with the Fermi level in mid-gap (−0.44 eV at the valence-band top and −0.44 eV at the conduction-band bottom), with a chemical potential, counted from the element at 0 K, of 0.00 eV for C, in equilibrium with elemental C and solid C₃H₆N₆. By these energies the crystal can't form from Br₂, H₂, N₂ and O₂ at 1000 K and 1 bar (−1.08 eV for Br, −0.71 eV for H, −1.03 eV for N and −1.10 eV for O), so, of the growths that its competing phases allow, the one that needs the least of those gases is taken, whether or not it is the best. Where the energy is below zero, the defect would form until it had moved the Fermi level. These energies put the crystal 231 meV per atom above its competing phases of other formulas, so it is taken as level with them, which narrows the chemical potentials' range or fixes them.", "At a charge of +2 and −2 at least one starting structure didn't settle, or rearranged the whole cell, and is left out.", "The remaining notes are on the crystal's structure and ground state.", "The crystal's relaxation moved far from the starting structure.", "Its volume ends 7% smaller than in the measured structure from which it began. The calculation leaves out thermal and zero-point expansion."], "on_the_method": {"known_error": "This sort of defect wasn't checked systematically, but donors' levels deeper than 0.1 eV were 0.4 eV from measured ones on average, and anion vacancies' 0.6 eV; formation energies were 0.5 eV off for Schottky and Frenkel pairs, nearly all in halides, and a like calculation of neutral oxygen vacancies was 0.8 eV off."}}, "run_times": {"this_property": ["Our DFT code, r²SCAN single point, 2 runs (61 atoms): 10 s (16 k-points) and 21 s (72 k-points) on 16 vCPUs.", "Our DFT code, r²SCAN single point with band energies, 3 runs (61 atoms): from 17 s (16 k-points, bands at 30 k-points) to 30 s (16 k-points, bands at 71 k-points) on 16 vCPUs, summing to 73 s.", "Our DFT code, HSE06 single point with band energies (61 atoms, 20 k-points, bands at 2 k-points): 9.7 min on 32 vCPUs (Intel Xeon).", "Our DFT code, r²SCAN DFPT Γ-point phonons, permittivity and Born charges with their ground state (61 atoms, 24 k-points, further k-points of its own for the field's response): 3.3 min on 16 vCPUs (AMD EPYC).", "Our DFT code, r²SCAN DFPT Γ-point phonons with their ground state (61 atoms, 108 k-points): 51 min on 16 vCPUs (Intel Xeon).", "pydefect, finite-size charge corrections, 7 runs: 2 to 3 s each on 4 vCPUs, summing to 19 s.", "Its runs, timed or not, include those on the perfect crystal, and any on an element, but not those behind its hull of competing phases."]}}